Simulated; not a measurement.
{"formula": "K8I3Cl4", "space_group": "C2/m", "property": "electric field gradients and quadrupole couplings", "method": {"name": "r²SCAN+rVV10", "program": "dft", "known_error": "In our tests on 74 crystals, none a known magnet or with a U, 83 quadrupole couplings lay typically 10% from the measured ones, but small ones can be far off, and in four salts with nearly degenerate d orbitals Fe's Mössbauer splittings were mostly 1.6 to 3 times too large."}, "notes": ["The gradients are for atoms at rest. Vzz is the tensor's principal value of largest size. A coupling is the size of eQVzz/h, for the isotope's tabulated quadrupole moment Q (Stone, IAEA, INDC(NDS)-0833, 2021). A site's number counts its element's sites in the structure's order.", "Spin–orbit coupling is left out, which can move the gradients at and beside I. In our tests it moved some heavy elements' by next to nothing, and Bi's in Bi₂Se₃ by over half.", "The gradients are those of the magnetic state, whose order, uneven filling of the orbitals or slight distortion can give a site a gradient or an asymmetry that the structure's symmetry forbids. Where it makes a site's atoms differ, the largest is given. An NQR line leaves out the hyperfine field of that order, which would split it.", "The remaining notes are on the crystal's structure and ground state.", "r²SCAN+rVV10 can choose the wrong magnetic order, or give one to a crystal that really has none."], "caution": "Some of these results are doubtful; see the notes after them.", "values": {"sites": {"K1": {"Vzz_1e21_V_per_m2": -0.63, "asymmetry": 0.99, "isotope": "39K", "quadrupole_coupling_size_MHz": 0.915, "highest_NQR_line_MHz": 0.527}, "K2": {"Vzz_1e21_V_per_m2": -0.94, "asymmetry": 0.59, "isotope": "39K", "quadrupole_coupling_size_MHz": 1.37, "highest_NQR_line_MHz": 0.721}, "K3": {"Vzz_1e21_V_per_m2": 0.59, "asymmetry": 0.87, "isotope": "39K", "quadrupole_coupling_size_MHz": 0.865, "highest_NQR_line_MHz": 0.485}, "K4": {"Vzz_1e21_V_per_m2": 0.87, "asymmetry": 0.66, "isotope": "39K", "quadrupole_coupling_size_MHz": 1.26, "highest_NQR_line_MHz": 0.675}, "I1": {"Vzz_1e21_V_per_m2": 1.25, "asymmetry": 0.36, "isotope": "127I", "quadrupole_coupling_size_MHz": 20.7, "highest_NQR_line_MHz": 6.07}, "I2": {"Vzz_1e21_V_per_m2": -2.74, "asymmetry": 0.84, "isotope": "127I", "quadrupole_coupling_size_MHz": 45.6, "highest_NQR_line_MHz": 12.4}, "Cl1": {"Vzz_1e21_V_per_m2": 0.45, "asymmetry": 0.7, "Vzz_axis": "at 50° to its shortest bond (to K)", "isotope": "35Cl", "quadrupole_coupling_size_MHz": 0.898, "highest_NQR_line_MHz": 0.484}, "Cl2": {"Vzz_1e21_V_per_m2": -0.67, "asymmetry": 0.97, "Vzz_axis": "at 42° to its shortest bond (to K)", "isotope": "35Cl", "quadrupole_coupling_size_MHz": 1.32, "highest_NQR_line_MHz": 0.757}, "Cl3": {"Vzz_1e21_V_per_m2": 0.81, "asymmetry": 0.84, "Vzz_axis": "at 42° to its shortest bond (to K)", "isotope": "35Cl", "quadrupole_coupling_size_MHz": 1.61, "highest_NQR_line_MHz": 0.894}}}, "structure": {"cell": {"a": 13.262, "b": 13.274, "c": 9.368, "beta": 134.78}, "sites": [["K", "4g", 0, 0.2606, 0], ["K", "4h", 0, 0.2558, 0.5], ["K", "4i", 0.2632, 0, 0.5187], ["K", "4i", 0.27, 0, 0.0179], ["I", "2a", 0, 0, 0], ["I", "4e", 0.25, 0.25, 0], ["Cl", "2b", 0, 0.5, 0], ["Cl", "2d", 0, 0.5, 0.5], ["Cl", "4f", 0.25, 0.25, 0.5]], "relaxed_in": "r²SCAN+rVV10", "starting_structure": "a calculated one from the Alexandria database"}, "ground_state": {"method": "r²SCAN+rVV10", "program": "dft", "energy_above_hull_meV_per_atom": 70, "magnetic_order": "ferromagnetic", "kind_of_order_is_decided_in_this_method": false}, "notes_on_the_results": {"notes": ["By Löwdin's projections, Cl1's p orbital along the axis of Vzz holds 1.94 electrons, and the two across it 1.94 each on average; Cl2's p orbital along the axis of Vzz holds 1.94 electrons, and the two across it 1.94 each on average; Cl3's p orbital along the axis of Vzz holds 1.93 electrons, and the two across it 1.94 each on average. These counts move charge from anions to cations, so they compare only between sites with like neighbours, and to about 0.03 electron. In our tests an imbalance of under 0.2 electron followed the gradient poorly.", "Where the asymmetry is near 1, Vzz's sign and axis say little.", "The remaining notes are on the crystal's structure and ground state.", "The magnetic order is undecided, since a rougher run with opposed spins, which are slight within the atomic spheres, ended near or below parallel spins and wasn't followed up.", "In r²SCAN+rVV10, a gap as narrow as this crystal's is often half the real one, or less."]}, "run_times": {"this_property": ["r²SCAN+rVV10 single point with electric field gradients, 2 runs (15 atoms, spin-polarised): 2.3 min (180 k-points) and 2.5 min (7×7×7 k-mesh) on 16 vCPUs (Intel Xeon).", "r²SCAN+rVV10 single point (15 atoms, 180 k-points, spin-polarised): 1.9 min on 16 vCPUs (Intel Xeon).", "Together these used 1.8 vCPU-hours."]}}